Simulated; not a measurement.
{"series": "Ions by the loss of X from YX3, in the gas", "what_changes": "the ligand X", "about": "These values are gathered from the members' own records, and the series may have further members that aren't given here. A pair of members is compared in the methods that have both. The methods disagree on it if two put it in opposite orders, each by more than any stated margin, and it's otherwise too close to tell if one is within that margin. Signs are counted likewise. A percentage is null where the mean size is within the margin. Agreement between methods doesn't show that they're right.", "quantities": [{"quantity": "the threshold at 0 K of dissociative attachment, with the electron on what is lost, in eV", "methods_and_checks": ["A threshold is the least energy that an electron has to bring for the parts at rest, with no barrier or resonance calculated, and a negative one means that the step gives out energy. Single points in PySCF, in a triple-zeta basis with diffuse functions (quadruple zeta for CCSD(T)), on ωB97X-D3(BJ) structures, with a shared spin–orbit shift and, unless the value is vertical, zero-point energy. A member may never have been made. Each ion has the lowest form that any start reached. Other isomers weren't searched for, and may lie lower. Thresholds of attachment aren't checked against measurements."], "members": [{"member": "e⁻ + YCp3 → YCp2 + Cp⁻ (X = Cp)", "ωB97M-V": 2.39, "PBE0-D3(BJ)": 2.21, "r²SCAN-D4": 2.2, "B2GP-PLYP-D3(BJ)": 2.41}, {"member": "e⁻ + Y(MeCp)3 → Y(MeCp)2 + MeCp⁻ (X = MeCp, methylcyclopentadienyl)", "ωB97M-V": 2.5, "PBE0-D3(BJ)": 2.33, "r²SCAN-D4": 2.27, "B2GP-PLYP-D3(BJ)": 2.54}, {"member": "e⁻ + Y(EtCp)3 → Y(EtCp)2 + EtCp⁻ (X = EtCp, ethylcyclopentadienyl)", "ωB97M-V": 2.49, "PBE0-D3(BJ)": 2.29, "r²SCAN-D4": 2.24, "B2GP-PLYP-D3(BJ)": 2.53}, {"member": "e⁻ + Y(allyl)3 → Y(allyl)2 + allyl⁻ (X = allyl, allyl)", "ωB97M-V": 2.75, "PBE0-D3(BJ)": 2.62, "r²SCAN-D4": 2.63, "B2GP-PLYP-D3(BJ)": 2.79}, {"member": "e⁻ + YH3 → YH2 + H⁻ (X = H)", "ωB97M-V": 2.35, "PBE0-D3(BJ)": 2.31, "r²SCAN-D4": 2.25, "B2GP-PLYP-D3(BJ)": 2.45, "CCSD(T)": 2.37}, {"member": "e⁻ + YMe3 → YMe2 + CH3⁻ (X = Me)", "ωB97M-V": 2.83, "PBE0-D3(BJ)": 2.76, "r²SCAN-D4": 2.7, "B2GP-PLYP-D3(BJ)": 2.75, "CCSD(T)": 2.76}, {"member": "e⁻ + Y(vinyl)3 → Y(vinyl)2 + C2H3⁻ (X = vinyl, vinyl)", "note": "Y(vinyl)3 has 3 further Y–C contacts at a bonding distance (2.63, 2.64 Å) and 3 further Y–H contacts at a bonding distance (2.33, 2.35 Å). Y(vinyl)2 has 2 further Y–C contacts at a bonding distance (2.63, 2.67 Å) and 2 further Y–H contacts at a bonding distance (2.35, 2.39 Å).", "ωB97M-V": 2.89, "PBE0-D3(BJ)": 2.84, "r²SCAN-D4": 2.83, "B2GP-PLYP-D3(BJ)": 2.91, "CCSD(T)": 2.88}, {"member": "e⁻ + Y(SiH3)3 → Y(SiH3)2 + SiH3⁻ (X = SiH3, silyl)", "ωB97M-V": 1.04, "PBE0-D3(BJ)": 1.06, "r²SCAN-D4": 1.01, "B2GP-PLYP-D3(BJ)": 1.11, "CCSD(T)": 1.14}, {"member": "e⁻ + YF3 → YF2 + F⁻ (X = F)", "ωB97M-V": 3.38, "PBE0-D3(BJ)": 3.29, "r²SCAN-D4": 3.35, "B2GP-PLYP-D3(BJ)": 3.28, "CCSD(T)": 3.36}, {"member": "e⁻ + YCl3 → YCl2 + Cl⁻ (X = Cl)", "ωB97M-V": 1.76, "PBE0-D3(BJ)": 1.72, "r²SCAN-D4": 1.75, "B2GP-PLYP-D3(BJ)": 1.72, "CCSD(T)": 1.78}, {"member": "e⁻ + YBr3 → YBr2 + Br⁻ (X = Br)", "ωB97M-V": 1.39, "PBE0-D3(BJ)": 1.35, "r²SCAN-D4": 1.39, "B2GP-PLYP-D3(BJ)": 1.36, "CCSD(T)": 1.39}, {"member": "e⁻ + YI3 → YI2 + I⁻ (X = I)", "ωB97M-V": 0.9, "PBE0-D3(BJ)": 0.91, "r²SCAN-D4": 0.93, "B2GP-PLYP-D3(BJ)": 0.93, "CCSD(T)": 0.92}, {"member": "e⁻ + Y(NCO)3 → Y(NCO)2 + NCO⁻ (X = NCO, isocyanato)", "ωB97M-V": 1.84, "PBE0-D3(BJ)": 1.8, "r²SCAN-D4": 1.83, "B2GP-PLYP-D3(BJ)": 1.79, "CCSD(T)": 1.77}, {"member": "e⁻ + Y(NH2)3 → Y(NH2)2 + NH2⁻ (X = NH2, amido)", "ωB97M-V": 3.58, "PBE0-D3(BJ)": 3.48, "r²SCAN-D4": 3.46, "B2GP-PLYP-D3(BJ)": 3.48, "CCSD(T)": 3.46}, {"member": "e⁻ + Y(NHMe)3 → Y(NHMe)2 + NHMe⁻ (X = NHMe, methylamido)", "ωB97M-V": 3.45, "PBE0-D3(BJ)": 3.36, "r²SCAN-D4": 3.31, "B2GP-PLYP-D3(BJ)": 3.42, "CCSD(T)": 3.38}, {"member": "e⁻ + Y(NMe2)3 → Y(NMe2)2 + NMe2⁻ (X = NMe2, dimethylamido)", "ωB97M-V": 3.1, "PBE0-D3(BJ)": 2.94, "r²SCAN-D4": 2.87, "B2GP-PLYP-D3(BJ)": 3.08}, {"member": "e⁻ + Y(OH)3 → Y(OH)2 + OH⁻ (X = OH, hydroxo)", "ωB97M-V": 3.65, "PBE0-D3(BJ)": 3.52, "r²SCAN-D4": 3.54, "B2GP-PLYP-D3(BJ)": 3.53, "CCSD(T)": 3.57}, {"member": "e⁻ + Y(OMe)3 → Y(OMe)2 + OCH3⁻ (X = OMe, methoxo)", "ωB97M-V": 3.29, "PBE0-D3(BJ)": 3.1, "r²SCAN-D4": 3.1, "B2GP-PLYP-D3(BJ)": 3.22, "CCSD(T)": 3.26}, {"member": "e⁻ + Y(OEt)3 → Y(OEt)2 + OEt⁻ (X = OEt, ethoxo)", "ωB97M-V": 3.18, "PBE0-D3(BJ)": 2.98, "r²SCAN-D4": 2.95, "B2GP-PLYP-D3(BJ)": 3.11}, {"member": "e⁻ + Y(SH)3 → Y(SH)2 + SH⁻ (X = SH, sulfanyl)", "ωB97M-V": 1.87, "PBE0-D3(BJ)": 1.85, "r²SCAN-D4": 1.9, "B2GP-PLYP-D3(BJ)": 1.85, "CCSD(T)": 1.85}, {"member": "e⁻ + Y(SMe)3 → Y(SMe)2 + SMe⁻ (X = SMe, methanethiolato)", "note": "Y(SMe)2 has 1 further Y–H contact at a bonding distance (2.52 Å).", "ωB97M-V": 2.07, "PBE0-D3(BJ)": 2.11, "r²SCAN-D4": 2.09, "B2GP-PLYP-D3(BJ)": 2.17, "CCSD(T)": 2.07}, {"member": "e⁻ + Y(OAc)3 → Y(OAc)2 + OAc⁻ (X = OAc, acetato)", "ωB97M-V": 3.03, "PBE0-D3(BJ)": 2.86, "r²SCAN-D4": 2.85, "B2GP-PLYP-D3(BJ)": 3.03}, {"member": "e⁻ + Y(iPr-fmd)3 → Y(iPr-fmd)2 + iPr-fmd⁻ (X = iPr-fmd, N,N'-diisopropylformamidinato)", "ωB97M-V": 3.46, "PBE0-D3(BJ)": 3.25, "r²SCAN-D4": 3.1, "B2GP-PLYP-D3(BJ)": 3.47}], "agreement": {"margin": 0.05, "all methods": {"on_each_member's_sign": {"agree": 23, "disagree": 0}, "on_each_pair's_order": {"agree": 235, "disagree": 1, "too_close_to_tell": 17}}, "PBE0-D3(BJ) against ωB97M-V": {"on_each_member's_sign": {"agree": 23, "disagree": 0}, "on_each_pair's_order": {"agree": 243, "disagree": 0, "too_close_to_tell": 10}, "mean_difference": -0.0978, "mean_absolute_difference_as_percent_of_the_mean_size": 4.0, "mean_absolute_difference_in_changes_between_members_as_percent_of_their_mean_size": 9.7}, "r²SCAN-D4 against ωB97M-V": {"on_each_member's_sign": {"agree": 23, "disagree": 0}, "on_each_pair's_order": {"agree": 240, "disagree": 1, "too_close_to_tell": 12}, "mean_difference": -0.115, "mean_absolute_difference_as_percent_of_the_mean_size": 4.7, "mean_absolute_difference_in_changes_between_members_as_percent_of_their_mean_size": 13.1}, "B2GP-PLYP-D3(BJ) against ωB97M-V": {"on_each_member's_sign": {"agree": 23, "disagree": 0}, "on_each_pair's_order": {"agree": 244, "disagree": 0, "too_close_to_tell": 9}, "mean_difference": -0.0113, "mean_absolute_difference_as_percent_of_the_mean_size": 2.0, "mean_absolute_difference_in_changes_between_members_as_percent_of_their_mean_size": 7.8}, "CCSD(T) against ωB97M-V": {"on_each_member's_sign": {"agree": 15, "disagree": 0}, "on_each_pair's_order": {"agree": 102, "disagree": 0, "too_close_to_tell": 3}, "mean_difference": -0.022, "mean_absolute_difference_as_percent_of_the_mean_size": 1.8, "mean_absolute_difference_in_changes_between_members_as_percent_of_their_mean_size": 5.5}}}, {"quantity": "the threshold at 0 K of dissociative ionisation, in eV", "methods_and_checks": ["A threshold is the least energy that an electron has to bring for the parts at rest, with no barrier or resonance calculated, and a negative one means that the step gives out energy. Single points in PySCF, in a triple-zeta basis with diffuse functions (quadruple zeta for CCSD(T)), on ωB97X-D3(BJ) structures, with a shared spin–orbit shift and, unless the value is vertical, zero-point energy. A member may never have been made. Each ion has the lowest form that any start reached. Other isomers weren't searched for, and may lie lower. The check that follows covers only the members that are marked as within it. On 16 measured thresholds of dissociative ionisation (of halomethanes, three hydrides and three carbonyls), ωB97M-V is off by a mean of 0.25 eV (2.1%), which passes the limit of 3% that was set beforehand, as do its trends."], "members": [{"member": "e⁻ + YCp3 → YCp2⁺ + Cp + 2 e⁻ (X = Cp)", "ωB97M-V": 8.84, "PBE0-D3(BJ)": 8.66, "r²SCAN-D4": 8.67, "B2GP-PLYP-D3(BJ)": 8.96}, {"member": "e⁻ + Y(MeCp)3 → Y(MeCp)2⁺ + MeCp + 2 e⁻ (X = MeCp, methylcyclopentadienyl)", "ωB97M-V": 8.65, "PBE0-D3(BJ)": 8.45, "r²SCAN-D4": 8.43, "B2GP-PLYP-D3(BJ)": 8.78}, {"member": "e⁻ + Y(EtCp)3 → Y(EtCp)2⁺ (rearranged) + EtCp + 2 e⁻ (X = EtCp, ethylcyclopentadienyl)", "note": "Y(EtCp)2⁺ has 2 new Y–C contacts at a bonding distance (2.86 Å). So this value isn't comparable with an intact ion's.", "ωB97M-V": 8.34, "PBE0-D3(BJ)": 8.15, "r²SCAN-D4": 8.09, "B2GP-PLYP-D3(BJ)": 8.43}, {"member": "e⁻ + Y(allyl)3 → Y(allyl)2⁺ + allyl + 2 e⁻ (X = allyl, allyl)", "ωB97M-V": 8.21, "PBE0-D3(BJ)": 8.07, "r²SCAN-D4": 8.05, "B2GP-PLYP-D3(BJ)": 8.28}, {"member": "e⁻ + YH3 → YH2⁺ + H + 2 e⁻ (X = H)", "ωB97M-V": 9.26, "PBE0-D3(BJ)": 9.11, "r²SCAN-D4": 9.16, "B2GP-PLYP-D3(BJ)": 9.16, "CCSD(T)": 9.29}, {"member": "e⁻ + YMe3 → YMe2⁺ + CH3 + 2 e⁻ (X = Me)", "ωB97M-V": 8.56, "PBE0-D3(BJ)": 8.42, "r²SCAN-D4": 8.28, "B2GP-PLYP-D3(BJ)": 8.46, "CCSD(T)": 8.6}, {"member": "e⁻ + Y(vinyl)3 → Y(vinyl)2⁺ + C2H3 + 2 e⁻ (X = vinyl, vinyl)", "note": "Y(vinyl)3 has 3 further Y–C contacts at a bonding distance (2.63, 2.64 Å) and 3 further Y–H contacts at a bonding distance (2.33, 2.35 Å).", "ωB97M-V": 8.85, "PBE0-D3(BJ)": 8.66, "r²SCAN-D4": 8.56, "B2GP-PLYP-D3(BJ)": 8.84, "CCSD(T)": 8.92}, {"member": "e⁻ + Y(SiH3)3 → Y(SiH3)2⁺ + SiH3 + 2 e⁻ (X = SiH3, silyl)", "note": "The methods disagree on the spin of Y(SiH3)2⁺: the triplet is lower in r²SCAN-D4, by up to 0.07 eV. The relaxed Y(SiH3)2⁺ is taken as the singlet in every method.", "ωB97M-V": 8.7, "PBE0-D3(BJ)": 8.58, "r²SCAN-D4": 8.5, "B2GP-PLYP-D3(BJ)": 8.53, "CCSD(T)": 8.76}, {"member": "e⁻ + YF3 → YF2⁺ + F + 2 e⁻ (X = F)", "ωB97M-V": 13.12, "PBE0-D3(BJ)": 13.0, "r²SCAN-D4": 13.05, "B2GP-PLYP-D3(BJ)": 13.15, "CCSD(T)": 13.2}, {"member": "e⁻ + YCl3 → YCl2⁺ + Cl + 2 e⁻ (X = Cl)", "ωB97M-V": 11.91, "PBE0-D3(BJ)": 11.81, "r²SCAN-D4": 11.84, "B2GP-PLYP-D3(BJ)": 11.86, "CCSD(T)": 11.94}, {"member": "e⁻ + YBr3 → YBr2⁺ + Br + 2 e⁻ (X = Br)", "ωB97M-V": 11.15, "PBE0-D3(BJ)": 11.13, "r²SCAN-D4": 11.18, "B2GP-PLYP-D3(BJ)": 11.16, "CCSD(T)": 11.25}, {"member": "e⁻ + YI3 → YI2⁺ + I + 2 e⁻ (X = I)", "ωB97M-V": 10.32, "PBE0-D3(BJ)": 10.29, "r²SCAN-D4": 10.3, "B2GP-PLYP-D3(BJ)": 10.29, "CCSD(T)": 10.37}, {"member": "e⁻ + Y(NCO)3 → Y(NCO)2⁺ + NCO + 2 e⁻ (X = NCO, isocyanato)", "ωB97M-V": 11.65, "PBE0-D3(BJ)": 11.56, "r²SCAN-D4": 11.46, "B2GP-PLYP-D3(BJ)": 11.79, "CCSD(T)": 11.76}, {"member": "e⁻ + Y(NH2)3 → Y(NH2)2⁺ + NH2 + 2 e⁻ (X = NH2, amido)", "ωB97M-V": 9.66, "PBE0-D3(BJ)": 9.49, "r²SCAN-D4": 9.39, "B2GP-PLYP-D3(BJ)": 9.64, "CCSD(T)": 9.73}, {"member": "e⁻ + Y(NHMe)3 → Y(NHMe)2⁺ + NHMe + 2 e⁻ (X = NHMe, methylamido)", "ωB97M-V": 9.04, "PBE0-D3(BJ)": 8.9, "r²SCAN-D4": 8.77, "B2GP-PLYP-D3(BJ)": 9.08, "CCSD(T)": 9.17}, {"member": "e⁻ + Y(NMe2)3 → Y(NMe2)2⁺ + NMe2 + 2 e⁻ (X = NMe2, dimethylamido)", "ωB97M-V": 8.69, "PBE0-D3(BJ)": 8.51, "r²SCAN-D4": 8.4, "B2GP-PLYP-D3(BJ)": 8.71}, {"member": "e⁻ + Y(OH)3 → Y(OH)2⁺ + OH + 2 e⁻ (X = OH, hydroxo)", "ωB97M-V": 10.93, "PBE0-D3(BJ)": 10.75, "r²SCAN-D4": 10.75, "B2GP-PLYP-D3(BJ)": 10.96, "CCSD(T)": 11.05}, {"member": "e⁻ + Y(OMe)3 → Y(OMe)2⁺ + OCH3 + 2 e⁻ (X = OMe, methoxo)", "ωB97M-V": 10.15, "PBE0-D3(BJ)": 9.95, "r²SCAN-D4": 9.9, "B2GP-PLYP-D3(BJ)": 10.18, "CCSD(T)": 10.31}, {"member": "e⁻ + Y(OEt)3 → Y(OEt)2⁺ + OEt + 2 e⁻ (X = OEt, ethoxo)", "note": "OEt keeps 1 imaginary mode, of up to 64i cm⁻¹, which pushing the atoms that way didn't remove.", "ωB97M-V": 10.06, "PBE0-D3(BJ)": 9.84, "r²SCAN-D4": 9.8, "B2GP-PLYP-D3(BJ)": 10.11}, {"member": "e⁻ + Y(SH)3 → Y(SH)2⁺ + SH + 2 e⁻ (X = SH, sulfanyl)", "ωB97M-V": 10.32, "PBE0-D3(BJ)": 10.2, "r²SCAN-D4": 10.18, "B2GP-PLYP-D3(BJ)": 10.24, "CCSD(T)": 10.37}, {"member": "e⁻ + Y(SMe)3 → Y(SMe)2⁺ + SMe + 2 e⁻ (X = SMe, methanethiolato)", "ωB97M-V": 9.59, "PBE0-D3(BJ)": 9.53, "r²SCAN-D4": 9.47, "B2GP-PLYP-D3(BJ)": 9.66, "CCSD(T)": 9.7}, {"member": "e⁻ + Y(OAc)3 → Y(OAc)2⁺ + OAc + 2 e⁻ (X = OAc, acetato)", "ωB97M-V": 11.37, "PBE0-D3(BJ)": 11.06, "r²SCAN-D4": 10.94, "B2GP-PLYP-D3(BJ)": 11.36}, {"member": "e⁻ + Y(iPr-fmd)3 → Y(iPr-fmd)2⁺ + iPr-fmd + 2 e⁻ (X = iPr-fmd, N,N'-diisopropylformamidinato)", "ωB97M-V": 9.34, "PBE0-D3(BJ)": 9.08, "r²SCAN-D4": 9.02, "B2GP-PLYP-D3(BJ)": 9.46}], "agreement": {"margin": 0.05, "all methods": {"on_each_member's_sign": {"agree": 23, "disagree": 0}, "on_each_pair's_order": {"agree": 242, "disagree": 6, "too_close_to_tell": 5}}, "PBE0-D3(BJ) against ωB97M-V": {"on_each_member's_sign": {"agree": 23, "disagree": 0}, "on_each_pair's_order": {"agree": 244, "disagree": 1, "too_close_to_tell": 8}, "mean_difference": -0.153, "mean_absolute_difference_as_percent_of_the_mean_size": 1.5, "mean_absolute_difference_in_changes_between_members_as_percent_of_their_mean_size": 5.2}, "r²SCAN-D4 against ωB97M-V": {"on_each_member's_sign": {"agree": 23, "disagree": 0}, "on_each_pair's_order": {"agree": 244, "disagree": 3, "too_close_to_tell": 6}, "mean_difference": -0.197, "mean_absolute_difference_as_percent_of_the_mean_size": 2.0, "mean_absolute_difference_in_changes_between_members_as_percent_of_their_mean_size": 8.2}, "B2GP-PLYP-D3(BJ) against ωB97M-V": {"on_each_member's_sign": {"agree": 23, "disagree": 0}, "on_each_pair's_order": {"agree": 246, "disagree": 0, "too_close_to_tell": 7}, "mean_difference": 0.0165, "mean_absolute_difference_as_percent_of_the_mean_size": 0.7, "mean_absolute_difference_in_changes_between_members_as_percent_of_their_mean_size": 6.2}, "CCSD(T) against ωB97M-V": {"on_each_member's_sign": {"agree": 15, "disagree": 0}, "on_each_pair's_order": {"agree": 103, "disagree": 0, "too_close_to_tell": 2}, "mean_difference": 0.0807, "mean_absolute_difference_as_percent_of_the_mean_size": 0.8, "mean_absolute_difference_in_changes_between_members_as_percent_of_their_mean_size": 3.0}}}, {"quantity": "the threshold at 0 K of dissociative attachment, with the electron on what remains, in eV", "methods_and_checks": ["A threshold is the least energy that an electron has to bring for the parts at rest, with no barrier or resonance calculated, and a negative one means that the step gives out energy. Single points in PySCF, in a triple-zeta basis with diffuse functions (quadruple zeta for CCSD(T)), on ωB97X-D3(BJ) structures, with a shared spin–orbit shift and, unless the value is vertical, zero-point energy. A member may never have been made. Each ion has the lowest form that any start reached. Other isomers weren't searched for, and may lie lower. Thresholds of attachment aren't checked against measurements."], "members": [{"member": "e⁻ + YCp3 → YCp2⁻ + Cp (X = Cp)", "note": "In ωB97M-V, YCp2⁻ is a mixture of spins (⟨S²⟩ is 0.22, against 0.00 for a pure singlet), and no energy is corrected for that.", "ωB97M-V": 3.86, "PBE0-D3(BJ)": 3.56, "r²SCAN-D4": 3.41, "B2GP-PLYP-D3(BJ)": 3.92}, {"member": "e⁻ + Y(MeCp)3 → Y(MeCp)2⁻ + MeCp (X = MeCp, methylcyclopentadienyl)", "note": "In ωB97M-V, Y(MeCp)2⁻ is a mixture of spins (⟨S²⟩ is 0.19, against 0.00 for a pure singlet), and no energy is corrected for that.", "ωB97M-V": 3.82, "PBE0-D3(BJ)": 3.52, "r²SCAN-D4": 3.34, "B2GP-PLYP-D3(BJ)": 3.91}, {"member": "e⁻ + Y(EtCp)3 → Y(EtCp)2⁻ + EtCp (X = EtCp, ethylcyclopentadienyl)", "note": "In ωB97M-V, Y(EtCp)2⁻ is a mixture of spins (⟨S²⟩ is 0.28, against 0.00 for a pure singlet), and no energy is corrected for that.", "ωB97M-V": 3.87, "PBE0-D3(BJ)": 3.54, "r²SCAN-D4": 3.36, "B2GP-PLYP-D3(BJ)": 3.96}, {"member": "e⁻ + Y(allyl)3 → Y(allyl)2⁻ + allyl (X = allyl, allyl)", "note": "The methods disagree on the spin of Y(allyl)2⁻: the triplet is lower in r²SCAN-D4, by up to 0.04 eV. The relaxed Y(allyl)2⁻ is taken as the singlet in every method.", "ωB97M-V": 2.61, "PBE0-D3(BJ)": 2.4, "r²SCAN-D4": 2.37, "B2GP-PLYP-D3(BJ)": 2.57}, {"member": "e⁻ + YH3 → YH2⁻ + H (X = H)", "note": "In the reference determinant of CCSD(T), YH2⁻ is a mixture of spins (⟨S²⟩ is 0.41, against 0.00 for a pure singlet), which makes CCSD(T) less sure.", "ωB97M-V": 2.3, "PBE0-D3(BJ)": 2.13, "r²SCAN-D4": 2.06, "B2GP-PLYP-D3(BJ)": 2.14, "CCSD(T)": 2.04}, {"member": "e⁻ + YMe3 → YMe2⁻ + CH3 (X = Me)", "ωB97M-V": 1.98, "PBE0-D3(BJ)": 1.88, "r²SCAN-D4": 1.85, "B2GP-PLYP-D3(BJ)": 1.8, "CCSD(T)": 1.69}, {"member": "e⁻ + Y(vinyl)3 → Y(vinyl)2⁻ + C2H3 (X = vinyl, vinyl)", "note": "Y(vinyl)3 has 3 further Y–C contacts at a bonding distance (2.63, 2.64 Å) and 3 further Y–H contacts at a bonding distance (2.33, 2.35 Å).", "ωB97M-V": 2.89, "PBE0-D3(BJ)": 2.76, "r²SCAN-D4": 2.79, "B2GP-PLYP-D3(BJ)": 2.81, "CCSD(T)": 2.64}, {"member": "e⁻ + Y(SiH3)3 → Y(SiH3)2⁻ + SiH3 (X = SiH3, silyl)", "ωB97M-V": 0.96, "PBE0-D3(BJ)": 0.95, "r²SCAN-D4": 0.81, "B2GP-PLYP-D3(BJ)": 0.89, "CCSD(T)": 0.8}, {"member": "e⁻ + YF3 → YF2⁻ + F (X = F)", "ωB97M-V": 5.52, "PBE0-D3(BJ)": 5.42, "r²SCAN-D4": 5.66, "B2GP-PLYP-D3(BJ)": 5.46, "CCSD(T)": 5.35}, {"member": "e⁻ + YCl3 → YCl2⁻ + Cl (X = Cl)", "ωB97M-V": 3.76, "PBE0-D3(BJ)": 3.88, "r²SCAN-D4": 4.13, "B2GP-PLYP-D3(BJ)": 3.71, "CCSD(T)": 3.66}, {"member": "e⁻ + YBr3 → YBr2⁻ + Br (X = Br)", "ωB97M-V": 2.92, "PBE0-D3(BJ)": 3.15, "r²SCAN-D4": 3.42, "B2GP-PLYP-D3(BJ)": 2.98, "CCSD(T)": 2.89}, {"member": "e⁻ + YI3 → YI2⁻ + I (X = I)", "ωB97M-V": 1.99, "PBE0-D3(BJ)": 2.3, "r²SCAN-D4": 2.52, "B2GP-PLYP-D3(BJ)": 2.13, "CCSD(T)": 2.01}, {"member": "e⁻ + Y(NCO)3 → Y(NCO)2⁻ + NCO (X = NCO, isocyanato)", "ωB97M-V": 3.67, "PBE0-D3(BJ)": 3.75, "r²SCAN-D4": 3.88, "B2GP-PLYP-D3(BJ)": 3.77, "CCSD(T)": 3.55}, {"member": "e⁻ + Y(NH2)3 → Y(NH2)2⁻ + NH2 (X = NH2, amido)", "ωB97M-V": 3.49, "PBE0-D3(BJ)": 3.35, "r²SCAN-D4": 3.41, "B2GP-PLYP-D3(BJ)": 3.38, "CCSD(T)": 3.25}, {"member": "e⁻ + Y(NHMe)3 → Y(NHMe)2⁻ + NHMe (X = NHMe, methylamido)", "ωB97M-V": 3.08, "PBE0-D3(BJ)": 2.96, "r²SCAN-D4": 2.97, "B2GP-PLYP-D3(BJ)": 3.05, "CCSD(T)": 2.9}, {"member": "e⁻ + Y(NMe2)3 → Y(NMe2)2⁻ + NMe2 (X = NMe2, dimethylamido)", "ωB97M-V": 2.81, "PBE0-D3(BJ)": 2.72, "r²SCAN-D4": 2.69, "B2GP-PLYP-D3(BJ)": 2.85}, {"member": "e⁻ + Y(OH)3 → Y(OH)2⁻ + OH (X = OH, hydroxo)", "ωB97M-V": 4.6, "PBE0-D3(BJ)": 4.44, "r²SCAN-D4": 4.58, "B2GP-PLYP-D3(BJ)": 4.53, "CCSD(T)": 4.43}, {"member": "e⁻ + Y(OMe)3 → Y(OMe)2⁻ + OCH3 (X = OMe, methoxo)", "ωB97M-V": 3.95, "PBE0-D3(BJ)": 3.77, "r²SCAN-D4": 3.87, "B2GP-PLYP-D3(BJ)": 3.96, "CCSD(T)": 3.86}, {"member": "e⁻ + Y(OEt)3 → Y(OEt)2⁻ + OEt (X = OEt, ethoxo)", "note": "OEt keeps 1 imaginary mode, of up to 64i cm⁻¹, which pushing the atoms that way didn't remove.", "ωB97M-V": 3.92, "PBE0-D3(BJ)": 3.75, "r²SCAN-D4": 3.82, "B2GP-PLYP-D3(BJ)": 3.96}, {"member": "e⁻ + Y(SH)3 → Y(SH)2⁻ + SH (X = SH, sulfanyl)", "ωB97M-V": 2.6, "PBE0-D3(BJ)": 2.68, "r²SCAN-D4": 2.86, "B2GP-PLYP-D3(BJ)": 2.55, "CCSD(T)": 2.47}, {"member": "e⁻ + Y(SMe)3 → Y(SMe)2⁻ (rearranged) + SMe (X = SMe, methanethiolato)", "note": "Y(SMe)2⁻ has 1 stretched or broken Y–H bond (3.16 Å). So this value isn't comparable with an intact ion's.", "ωB97M-V": 2.78, "PBE0-D3(BJ)": 2.84, "r²SCAN-D4": 2.96, "B2GP-PLYP-D3(BJ)": 2.76, "CCSD(T)": 2.6}, {"member": "e⁻ + Y(OAc)3 → Y(OAc)2⁻ + OAc (X = OAc, acetato)", "ωB97M-V": 5.84, "PBE0-D3(BJ)": 5.56, "r²SCAN-D4": 5.44, "B2GP-PLYP-D3(BJ)": 5.73}, {"member": "e⁻ + Y(iPr-fmd)3 → Y(iPr-fmd)2⁻ + iPr-fmd (X = iPr-fmd, N,N'-diisopropylformamidinato)", "note": "The methods disagree on the spin of Y(iPr-fmd)2⁻: the triplet is lower in r²SCAN-D4, by up to 0.10 eV. The relaxed Y(iPr-fmd)2⁻ is taken as the singlet in every method.", "ωB97M-V": 5.51, "PBE0-D3(BJ)": 5.33, "r²SCAN-D4": 5.22, "B2GP-PLYP-D3(BJ)": 5.69}], "agreement": {"margin": 0.05, "all methods": {"on_each_member's_sign": {"agree": 23, "disagree": 0}, "on_each_pair's_order": {"agree": 210, "disagree": 22, "too_close_to_tell": 21}}, "PBE0-D3(BJ) against ωB97M-V": {"on_each_member's_sign": {"agree": 23, "disagree": 0}, "on_each_pair's_order": {"agree": 228, "disagree": 11, "too_close_to_tell": 14}, "mean_difference": -0.0909, "mean_absolute_difference_as_percent_of_the_mean_size": 4.9, "mean_absolute_difference_in_changes_between_members_as_percent_of_their_mean_size": 14.0}, "r²SCAN-D4 against ωB97M-V": {"on_each_member's_sign": {"agree": 23, "disagree": 0}, "on_each_pair's_order": {"agree": 218, "disagree": 19, "too_close_to_tell": 16}, "mean_difference": -0.057, "mean_absolute_difference_as_percent_of_the_mean_size": 7.2, "mean_absolute_difference_in_changes_between_members_as_percent_of_their_mean_size": 24.9}, "B2GP-PLYP-D3(BJ) against ωB97M-V": {"on_each_member's_sign": {"agree": 23, "disagree": 0}, "on_each_pair's_order": {"agree": 233, "disagree": 1, "too_close_to_tell": 19}, "mean_difference": -0.00957, "mean_absolute_difference_as_percent_of_the_mean_size": 2.3, "mean_absolute_difference_in_changes_between_members_as_percent_of_their_mean_size": 8.1}, "CCSD(T) against ωB97M-V": {"on_each_member's_sign": {"agree": 15, "disagree": 0}, "on_each_pair's_order": {"agree": 100, "disagree": 0, "too_close_to_tell": 5}, "mean_difference": -0.157, "mean_absolute_difference_as_percent_of_the_mean_size": 5.1, "mean_absolute_difference_in_changes_between_members_as_percent_of_their_mean_size": 7.6}}}]}